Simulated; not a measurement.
{"formula": "NaDySe2", "space_group": "R-3m", "property": "point defect", "of": {"defect": "Mg on Dy's site"}, "method": {"name": "HSE06 supercell at one k-point, with the atoms held where r²SCAN+rVV10 left them after a search in PBEsol, and corrected for its size", "program": "VASP 6.6.1, with our DFT code for the band gap and the permittivities, and pydefect 0.10.1 for the correction", "known_error": "Only two deep acceptors' levels were checked, which were 0.06 and 0.13 eV deeper than measured; it binds localised holes less deeply than our study in r²SCAN, by up to 2 eV in the widest gaps."}, "notes": ["Charges from +1 to −1 were calculated, in a supercell of 48 atoms whose images lie 11.0 Å apart. There, at one mean-value k-point, away from Γ, VASP relaxed nine defect structures with PBEsol, and then, with r²SCAN+rVV10, the best at each charge that the defect held. A relaxation stops, often at its first step in the second functional, once it is predicted to gain under 4 meV more in the first or 8 meV in the second, and that gain is counted. One that runs out of steps may have up to 50 meV left. The size correction (after Kumagai and Oba) uses a static permittivity of 8.8 to 15.2 by axis.", "Only the nearest neighbours are listed, so longer bonds may be left out.", "The remaining notes are on the crystal's structure and ground state.", "Dy is calculated as trivalent, with its 4f electrons held in the core, so their moment and levels are left out. Its PAW file is pslibrary's, regenerated with an added f projector that was set by agreement with VASP.", "The gap in r²SCAN+rVV10 is usually too narrow, but the 4f levels that are left out, above all Pr's and Tb's, can really lie inside a wide gap, and make the real one narrower still."], "caution": "Some of these results are doubtful; see the notes after them.", "structure": {"cell": {"a": 4.103, "c": 20.584}, "sites": [["Na", "3a", 0, 0, 0], ["Dy", "3b", 0, 0, 0.5], ["Se", "6c", 0, 0, 0.2442]], "relaxed_in": "r²SCAN+rVV10", "starting_structure": "a calculated one from the Materials Project"}, "values": {"host_band_gap_eV": 2.62, "stable_charges": [0, -1], "further_charges_may_be_stable": true, "transition_levels": [{"charges": "0/-1", "above_valence_band_eV": null, "below_conduction_band_eV": null}]}, "ground_state": {"method": "r²SCAN+rVV10", "program": "our DFT code", "energy_above_hull_meV_per_atom": 0, "magnetic_order_without_4f_moments": "none"}, "notes_on_the_results": {"notes": ["VASP then ran HSE06 on two of the defect's structures and on the perfect cell, with the atoms held. Those are the states that were stable in r²SCAN or might become so, and the hybrid hasn't tested any other charge. The valence-band top is the perfect cell's highest level, moved by r²SCAN's step from its k-point to the true top, and the gap of 2.6 eV is HSE06's by our DFT code. The 4f electrons of Dy are held in the core, so any band edge, level or trapping that they would bring is left out.", "As the Fermi level rises through the gap, the defect's charge goes from 0 to −1. (0/−1) isn't settled: at a charge of 0, the study in r²SCAN, with self-interaction taken out, traps its hole, and the hybrid binds it less than that study does, and by under 0.6 eV if at all, on a structure from that study. It isn't known whether the defect can turn positive.", "Counting from the valence-band top, the study from r²SCAN+rVV10's energies, in the same gap, has (0/−1) at 0.30 eV. That study's energy at a charge of 0 isn't plain r²SCAN's, whose self-interaction tends to spread a carrier. The trapped hole's energy is taken from its orbital, as calculated in the same structure without that carrier.", "At a charge of −1, it has 6 Se at 2.82 Å, where Dy had 6 Se at 2.86 Å.", "With self-interaction taken out, the study in r²SCAN traps a hole 0.30 eV from the valence-band top, at a charge of 0. Methods can differ by half an eV or more on such a carrier, even on one structure.", "These further numbers aren't settled. A state at a charge of 0 isn't counted, since a carrier is bound less than in r²SCAN with its self-interaction taken out. If it is counted, then by HSE06's own states, at 0 and −1, (0/−1) lies 0.09 eV above the valence-band top.", "No starting structure put a second hole into the first one's distortion, so a state with two may lie lower than any here, which would deepen its level or add one.", "HSE06 often makes so wide a gap too narrow, by a few tenths of an eV or, in the widest, by over 2 eV, so levels may lie further from one edge or both than is given, and one just inside the true gap may be missed."]}, "run_times": {"this_property": ["Our DFT code, r²SCAN single point, 2 runs (4 atoms): 6 s (108 k-points) and 8 s (400 k-points) on 4 vCPUs (AMD EPYC).", "Our DFT code, r²SCAN single point with band energies, 3 runs (4 atoms): from 6 s (108 k-points, bands at 8 k-points) to 7 s (196 k-points, bands at 4 k-points) on 4 vCPUs (AMD EPYC), summing to 20 s.", "Our DFT code, HSE06 single point (4 atoms, 108 k-points): 13 s on 16 vCPUs (AMD EPYC).", "Our DFT code, r²SCAN DFPT Γ-point phonons, permittivity and Born charges with their ground state (4 atoms, 108 k-points, 864-point k-mesh for the field's response in a reduced basis, 1,176-point k-mesh for the sum of the electric susceptibility): 4.5 min on 4 vCPUs (AMD EPYC).", "pydefect, finite-size charge corrections, 13 runs: 2 to 4 s each on 4 vCPUs, summing to 38 s.", "Its runs, timed or not, include those on the perfect crystal, and the semilocal search for the defect's structures."]}}